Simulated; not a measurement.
{"formula": "Sc3TiO6", "space_group": "P-1", "property": "effective masses", "method": {"name": "r²SCAN+U without spin–orbit coupling or phonons, as the bare bands' conductivity masses, averaged over each edge's carriers at 300 K", "program": "The DFT code and BoltzTraP2 26.3.1"}, "notes": ["A carrier's mass is the harmonic mean over directions.", "The distance to the next band is the least at one k-point, among the states within 0.1 eV of the edge.", "A density-of-states mass is that of one band with both spins which would hold as many carriers.", "The moments are held in their order, which a real crystal may have lost at 300 K. Another order, even of nearly the same energy, can halve or double a heavy mass.", "Values are capped at 50 mₑ. A heavier mass is only rough, and the interpolation's noise can make it far too light.", "These masses can depend strongly on the U, and with the same U two codes differed by a quarter in one of our tests. Real carriers in such a crystal may hop as small polarons, which are left out.", "Coordinates of k are in the reciprocal axes of the conventional cell.", "The remaining notes are on the crystal's structure and ground state.", "The crystal's structure is within 0.1 Å of space group R-3.", "r²SCAN+U can choose the wrong magnetic order, or give one to a crystal that really has none.", "A U can give moments to a compound with one d electron that really has none, as it does the metal SrVO₃, and VO₂, whose ions really pair.", "With a U, an order of the d orbitals can distort a crystal far more than it really does."], "caution": "Some of these results are doubtful; see the notes after them.", "values": {"electron_mass_mₑ": 3.8, "electron_masses_by_direction_mₑ": {"at 12° from a": 2.1, "at 19° from the normal to the ac plane": 4.1, "at 19° from c": 12}, "electron_density_of_states_mass_mₑ": 2.4, "effective_density_of_conduction_states_at_300_K_per_cm3": 9.3e+19, "conduction_bottom_at": "Γ", "distance_to_the_next_conduction_band_of_its_spin_eV": 0.06, "distance_to_the_conduction_bottom_of_the_other_spin_eV": 0.18, "hole_mass_mₑ": 8.7, "hole_masses_by_direction_mₑ": {"at 3° from c": 3.9, "at 4° from the normal to the bc plane": 14, "at 2° from the normal to the ac plane": "over 50"}, "hole_density_of_states_mass_mₑ": 5.9, "effective_density_of_valence_states_at_300_K_per_cm3": 3.6e+20, "valence_top_at": "zone-boundary point k = (0, 0, 0.5)", "distance_to_the_next_valence_band_of_its_spin_eV": 0.22, "distance_to_the_valence_top_of_the_other_spin_eV": "over 3"}, "structure": {"cell": {"a": 6.137, "b": 6.177, "c": 6.183, "alpha": 92.14, "beta": 92.21, "gamma": 91.6}, "sites": [["Sc", "2i", 0.0604, 0.5714, 0.7547], ["Sc", "2i", 0.2471, 0.9408, 0.4324], ["Sc", "2i", 0.4313, 0.2492, 0.9384], ["Ti", "1a", 0, 0, 0], ["Ti", "1h", 0.5, 0.5, 0.5], ["O", "2i", 0.0347, 0.9005, 0.684], ["O", "2i", 0.0985, 0.3133, 0.9634], ["O", "2i", 0.1914, 0.5869, 0.4256], ["O", "2i", 0.3105, 0.9667, 0.0961], ["O", "2i", 0.4081, 0.5748, 0.8143], ["O", "2i", 0.4253, 0.1859, 0.5923]], "relaxed_in": "r²SCAN+U (U = 1.4 eV on Ti)", "starting_structure": "a calculated one from the Alexandria database"}, "ground_state": {"method": "r²SCAN+U", "program": "dft", "energy_above_hull_meV_per_atom": 4, "magnetic_order": "ferromagnetic", "kind_of_order_is_decided_in_this_method": false}, "notes_on_the_results": {"notes": ["Holes, whose edge lies at the zone-boundary point k = (0, 0, 0.5): 3.92 mₑ at 3° from c, 13.6 at 4° from the normal to the bc plane and 64 at 2° from the normal to the ac plane, with a harmonic mean of 8.71. Their density-of-states mass, that of one band with both spins which would hold as many carriers as all their valleys do, is 5.93 mₑ. At the edge's own wavevector, the next band of its spin lies 0.40 eV lower. Among the states within 0.1 eV of the edge, that vertical distance falls to about 0.22 eV. The other spin's edge lies about 3.27 eV lower.", "The gap of these bands, 1.35 eV, is well under HSE06's, 2.29, but HSE06 can overstate the gaps of such compounds, so either may be the nearer.", "The remaining notes are on the crystal's structure and ground state.", "The crystal's relaxation began in space group R-3 with 20 atoms in the primitive cell, and didn't keep that symmetry.", "The magnetic order is undecided, since the lowest states are too close to rank with confidence.", "The gap depends on the order: in r²SCAN+U and on the same k-points, another state, with opposed spins and no net moment, has a gap that is 0.16 eV wider."], "on_the_method": {"known_error": "We have no test on magnets or on bands as narrow as its electrons' and holes', whose masses depend strongly on the functional and the U, and whose real carriers often hop as small polarons."}}, "run_times": {"this_property": ["r²SCAN+U single point with band energies, 6 runs (20 atoms, 180 k-points, spin-polarised): from 34 s (bands at 1 k-point) to 85 s (bands at 320 k-points) on 16 vCPUs (AMD EPYC), summing to 5.9 min.", "BoltzTraP2, band interpolation and Boltzmann transport (20 atoms, 9 bands, 520 irreducible k-points): 8 s on 4 vCPUs (Intel Xeon).", "Together these used 95 vCPU-minutes."]}}